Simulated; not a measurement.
{"formula": "LaFeAl", "space_group": "C2/m", "property": "altermagnetism and spin splitting", "method": {"name": "r²SCAN", "program": "dft", "known_error": "Its classing of a given order agreed with a second analysis for all 137 antiferromagnets in our tests, so it is as sure as the calculated order and structure."}, "notes": ["These values belong to the calculated collinear order, which may well not be the real one, and another order would have others.", "The remaining notes are on the crystal's structure and ground state.", "r²SCAN puts the magnetic metals Cr, Fe and Co too low in energy beside many of their compounds, so one that has been made can seem unstable, most of all where that element is among its competing phases.", "r²SCAN can give a metal moments that are too large, or that the real one lacks, and can choose the wrong order."], "caution": "The crystal's structure or ground state is in some doubt; see the notes after the results.", "values": {"is_altermagnet": false, "largest_spin_moment_within_a_sphere_μB": 2.32}, "structure": {"cell": {"a": 12.564, "b": 4.276, "c": 5.181, "beta": 109.6}, "sites": [["La", "4i", 0.12, 0, 0.3234], ["Fe", "4i", 0.2083, 0, 0.8972], ["Al", "4i", 0.4119, 0, 0.2024]], "relaxed_in": "r²SCAN", "starting_structure": "a calculated one from the Alexandria database"}, "ground_state": {"method": "r²SCAN", "program": "dft", "energy_above_hull_meV_per_atom": 139, "magnetic_order": "antiferromagnetic", "kind_of_order_is_decided_in_this_method": false}, "notes_on_the_results": {"notes": ["In the calculated order, spins are parallel out to 5.18 Å, and opposed in all of the Fe–Fe pairs at 5.47 Å and in all at 5.68 Å. The real crystal's pattern can be another.", "It isn't an altermagnet, since a translation takes one spin's atoms to the other's, which makes the two spins' bands the same at every k-point. None of the orders that were searched is one.", "The remaining notes are on the crystal's structure and ground state.", "The magnetic order is undecided, since the lowest states are too close to rank with confidence."]}}